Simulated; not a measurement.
{"formula": "Fe2NiPd", "space_group": "I4/mmm", "property": "plasma frequency and Fermi velocity", "method": {"name": "r²SCAN", "program": "The DFT code and BoltzTraP2 26.3.1", "known_error": "In our tests on 28 metals, its plasma frequencies missed the measured ones by 13% in the median and were mostly too high, most of all in the magnets Fe and FeSn, at 1.7 and 2.6 times the measured."}, "notes": ["BoltzTraP2 interpolated the bands from 330 irreducible k-points. The sums over the Fermi surface are at 300 K, without spin–orbit coupling. The plasma frequency is Drude's, unscreened. All electrons are taken to have one mean free path λ, which isn't calculated. Correlations that make electrons heavier are left out.", "These are the figures of the magnetic order that is given, and can change much with that order.", "The remaining notes are on the crystal's structure and ground state.", "r²SCAN puts the magnetic metals Cr, Fe and Co too low in energy beside many of their compounds, so one that has been made can seem unstable, most of all where that element is among its competing phases.", "r²SCAN can give a metal moments that are too large, or that the real one lacks, and can choose the wrong order."], "structure": {"cell": {"a": 3.671, "c": 7.4}, "sites": [["Fe", "4d", 0, 0.5, 0.25], ["Ni", "2a", 0, 0, 0], ["Pd", "2b", 0, 0, 0.5]], "relaxed_in": "r²SCAN", "starting_structure": "a calculated one from the Alexandria database"}, "values": {"plasma_frequency_eV": 6.81, "rms_fermi_velocity_1e5_m_per_s": 5.95, "resistivity_times_mean_free_path_1e-16_ohm_m2": 7.77, "lowest_plasma_frequency_eV": 6.65, "highest_plasma_frequency_eV": 6.9, "resistivity_times_mean_free_path_along_best_axis_1e-16_ohm_m2": 7.33, "resistivity_times_mean_free_path_along_worst_axis_1e-16_ohm_m2": 8.82, "spin_polarisation_of_current_percent": 43}, "ground_state": {"method": "r²SCAN", "program": "dft", "energy_above_hull_meV_per_atom": 30, "magnetic_order": "ferromagnetic"}, "notes_on_the_results": {"notes": ["The plasma frequency is 6.90 eV in the ab plane and 6.65 along c, with a root mean square of 6.81.", "The resistivity times λ is 7.33 × 10⁻¹⁶ Ω m² in the ab plane and 8.82 along c, with a harmonic mean of 7.77.", "The mean plasma frequency is 5.77 eV for the majority spin and 3.63 eV for the minority spin, which add in squares. In these sums the two spins have 0.13 and 0.49 states per eV and atom, with root-mean-square velocities of 10.8 and 3.58 × 10⁵ m/s. With one relaxation time, the current's spin polarisation is 43%, in favour of the majority spin."]}, "run_times": {"this_property": ["r²SCAN single point with band energies, 3 runs (4 atoms, 4,500 k-points, spin-polarised): from 10 s (bands at 153 k-points) to 13 s (bands at 320 k-points) on 16 vCPUs (AMD EPYC), summing to 34 s.", "BoltzTraP2, band interpolation and Boltzmann transport, 2 runs (4 atoms, 7 bands): 13 s (330 irreducible k-points) and 14 s (153 irreducible k-points) on 4 vCPUs (AMD EPYC).", "Together these used 11 vCPU-minutes."]}}